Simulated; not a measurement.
{"formula": "Ti2NbNi2", "space_group": "P4/mbm", "property": "relaxed structure and formation energy", "method": {"name": "r²SCAN", "program": "dft", "known_error": "On magnetic metals in our tests, it missed measured formation enthalpies by 0.08 eV per atom and volumes by 2% on average. Its competing phases and elements may have used any of our builds. Put on one zero, their energies agreed within 0.13 meV per atom in nine of ten, but about one magnetic run in fifty ended in another state."}, "notes": ["A learned potential took the relaxation's first steps, and DFT finished it. No distortion of lower symmetry was looked for, except any that an order of spins or orbitals brings, so the crystal may be unstable against one.", "The hull is built from a list of measured and predicted phases of these elements, in the same method. Most of those were relaxed by a learned potential and then loosely by DFT, which in a few left the potential's cell as it was.", "In our tests the cohesive energies of 22 transition metals missed by 0.4 eV per atom on average, and a compound carries its elements' errors in proportion.", "The states at the Fermi level are averaged over about 0.1 eV.", "The formation energy is relative to ω-Ti (lower in r²SCAN than its usual form), bcc Nb and ferromagnetic fcc Ni.", "Our list of phases has no other structure of this formula, so none was compared.", "r²SCAN can give a metal moments that are too large, or that the real one lacks, and can choose the wrong order."], "values": {"formation_energy_eV_per_atom": -0.225, "energy_above_hull_meV_per_atom": 95, "cohesive_energy_eV_per_atom": 5.25, "band_gap_eV": 0.0, "states_at_fermi_level_per_eV_per_atom": 0.73, "unenhanced_sommerfeld_coefficient_mJ_per_K2_per_mol_of_atoms": 1.72, "density_g_per_cm3": 7.04, "volume_Å3_per_atom": 14.44, "magnetic_order": "ferromagnetic", "kind_of_order_is_decided_in_this_method": true, "net_moment_μB_per_formula_unit": 0.81, "dimensions_of_bonding": 3, "is_polar": false, "nearest_neighbours_Å": {"Ni–Ni": 2.52, "Ti–Ni": 2.53, "Nb–Ni": 2.8}, "neighbours": {"Ti": "6 Ni (2 at 2.53 and 4 at 2.54 Å), 2 Ti at 2.87 Å and 4 Nb at 3.01 Å", "Nb": "4 Ni at 2.80 Å, 2 Nb at 2.87 Å and 8 Ti at 3.01 Å", "Ni": "3 Ni (1 at 2.52 and 2 at 2.87 Å), 6 Ti (2 at 2.53 and 4 at 2.54 Å) and 2 Nb at 2.80 Å"}, "lowest_mixture_of_other_formulas": [{"formula": "TiNi", "space_group": "Cmcm", "share_of_atoms": 0.8, "formation_energy_eV_per_atom": -0.4, "structure_is_from": "the Materials Project"}, {"formula": "Nb", "share_of_atoms": 0.2}], "energy_above_that_mixture_meV_per_atom": 95}, "structure": {"cell": {"a": 7.094, "c": 2.87}, "sites": [["Ti", "4g", 0.167, 0.667, 0], ["Nb", "2b", 0, 0, 0.5], ["Ni", "4h", 0.3742, 0.8742, 0.5]], "relaxed_in": "r²SCAN", "before_relaxation": {"source": "a calculated one from the Alexandria database", "space_group": "P4/mbm", "cell": {"a": 7.103, "c": 2.917}, "sites": [["Ti", "4g", 0.1679, 0.6679, 0], ["Nb", "2b", 0, 0, 0.5], ["Ni", "4h", 0.3743, 0.8743, 0.5]]}}, "run_times": {"relaxation_and_ground_state": ["The learned potential PET-OMat, first guess at the structure, which DFT may not use (10 atoms): 10 s on 4 vCPUs (Intel Xeon).", "r²SCAN single point, 9 runs: from 8 s (10 atoms, 216 k-points, light settings) to 43 s (20 atoms, 108 k-points, spin-polarised, light settings) on 4 vCPUs (AMD EPYC), summing to 2.8 min.", "r²SCAN single point, 8 runs (spin-polarised): from 12 s (10 atoms, 648 k-points) to 47 s (20 atoms, 324 k-points) on 16 vCPUs (AMD EPYC), summing to 3.9 min.", "r²SCAN relaxation (10 atoms, 252 k-points, spin-polarised, 5 steps): 15 s on 16 vCPUs (AMD EPYC).", "r²SCAN single point (20 atoms, 108 k-points, spin-polarised, light settings): 41 s on 4 vCPUs (AMD EPYC).", "r²SCAN single point with band energies (10 atoms, 648 k-points, bands at 169 k-points, spin-polarised): 25 s on 16 vCPUs (AMD EPYC).", "Together these used 87 vCPU-minutes."]}}